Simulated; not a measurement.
{"sort": "a cation's further halogenation", "process": "chemical etching, by neutral molecules or atoms in a vacuum, with no ions, light or solvent", "equation": "*GaF₂ + F₂(g) → *GaF₂–F + F (on 1 P), where F65 is shared with Ga53", "notation": "A star marks an atom that is bound to the rest of the solid, a dot a dangling bond, and (g) one molecule or atom in the gas. A cation is written with every halogen that touches it, shared ones included, and without its other anions, so that isn't its valence.", "surface": "The surface had already been through *Ga + *P + F₂(g) → *Ga–F + *P–F. Then came *GaF + *P + F₂(g) → *GaF–F + *P–F. Each earlier step gave the lowest such product that a search found, whatever its barrier. A freer search of one of those steps ended with another bond broken, and the search for this step didn't start from that form, whatever its energy.", "molecules": ["F₂, fluorine"], "series": [{"series": "A molecule parts over two of the surface's atoms (the etchant: F₂; the proton's relay: none; the earlier steps: 2 × F₂ on one cation; the atoms to which its halves are drawn: a cation and P)", "what_changes": "the surface and its site", "here": "bare GaP(110); Ga and P"}, {"what_changes": "the number of earlier steps on that atom", "here": "2"}, {"what_changes": "the halogen X", "here": "F"}], "method": {"slab": "The slab was cut from the bulk crystal, with 5 atomic layers and a bare, relaxed back. The lowest 2 are held. For this record DFT relaxed all but the 24 held atoms of the slab's 64 (Ga₃₀P₃₀F₄), in a periodic cell of 11.53 by 10.87 Å at 90° (1.25 nm²) that is 25 Å high. The cell's sides and the held atoms' places were set beforehand, with our DFT code, another plane-wave PAW code.", "dft": "Plane-wave PAW DFT in VASP 6.6.1, with a cutoff of 500 eV, a 2×2 mesh of k-points shifted from Γ by 0.5 and 0.5 of a step, Gaussian smearing of 0.01 eV and a dipole correction. Each gas is one molecule in a box, at the same cutoff. The PAW datasets are VASP's F_GW_new, Ga_d and P_h, whose projectors are applied in real space on slabs. Structures were converged on r²SCAN+rVV10's own forces, to 0.03 eV/Å unless a doubt says otherwise, by our optimiser, in which a learned potential only chooses the next point. Each energy is then a single point from a fresh start, with its total moment held at a whole number. Where a closed shell on a slab had orbitals that polarise easily, or a narrow gap, a start with opposed moments was tried too, and a triplet if that won, if the gap was narrow or, in r²SCAN+rVV10, if one atom had filled and empty levels close together. A molecule with a small gap was tried at other total moments. Other methods began from r²SCAN+rVV10's moments, and on a slab kept an open shell's total. The lowest state is given, and that search can miss a lower one. The values in HSE06-D3(BJ), rev-vdW-DF2 and RPBE are such single points on r²SCAN+rVV10's structures, and not those methods' own minima or saddles. RPBE has no dispersion term, so can put a state that dispersion binds, as it does a large adsorbed molecule, far too high. Short launches in RPBE start each run, seed its spins, and print the charges of r²SCAN+rVV10's orbitals, which they then hold still. Their energies and forces, of which VASP can warn, aren't used. HSE06's exact exchange is on VASP's coarser grid (PRECFOCK = Fast), which by an estimate puts about 1% of such cases off by 0.02 to 0.05 eV, or over 10% of a small value.", "search": "Paths were searched with the potential PET-MAD (PET-MAD-S 1.6, learned from r²SCAN without spin), with D3(BJ) added. From 3 choices of reacting atoms it relaxed 96 poses with the bonds half made, tried to climb from 4 of them to saddles, and drove the bonds from 10 other starts, and found 5 paths, repeats included. The choices were of these sorts: over two atoms that aren't bonded; over two bonded atoms. 2 of the lowest paths were then tried in DFT. The record gives one that runs downhill from the gas if there is one, and otherwise the lowest, preferring those without side reactions. Each saddle has a negative curvature in DFT, and was followed down on both sides. A lower path, or another reaction altogether, may exist. Any barrier between the gas and the path's start wasn't searched for in DFT. Beside those counts, a second search from 24 new starts, with another learned potential, offered DFT no further path.", "zero_point_terms": "They are harmonic, from the vibrations of 12 atoms at and around the reacting bonds, with all the others held. DFT's are from central differences of 0.03 Å, which soften the turning of an X–H, so that a free H₂'s or HF's reads up to about 200i cm⁻¹. "}, "known_errors": ["This sort of step hasn't been checked against measurements. Where 17 saddles from the same search were set against experiments, mostly for small molecules on silicon and metals, r²SCAN+rVV10's energy from the gas was off by 0.38 eV on average (70% of their mean size), and too low in 16. These checks, and any counts of repeated searches, are from calculations in our DFT code, another code. The quickest 26 of 28 steps that were searched afresh in both codes had the same sort of outcome, though in one a search found only a part of the path. Their r²SCAN+rVV10 barriers and other energies differed by a mean 0.018 eV (under 2%), and by at most 0.05 eV but for two reaction energies (0.13 and 0.28 eV), whose searches probably found different products. The other 2 weren't compared.", "In a random 44 steps with a whole barrier, a harder search from another seed moved that by a mean 0.04 eV (3%), and lowered no highest saddle by over 0.05 eV, but in two it found only a barrier 0.3 or 0.5 eV (5 or 48%) higher. Of eight with a partial or stray path, it lowered one by 1.05 eV (75% of those barriers' mean). Of 11 with no barrier, it gave a saddle in one. ", "Energies are electronic ones, extrapolated to no smearing, with no zero-point, thermal or entropy terms and no spin–orbit coupling. They hold for this slab and coverage, and the slab's size wasn't varied for this case.", "A surface that earlier steps prepared may not be in its lowest form. "], "doubts": ["In this step both of the molecule's halves form new bonds. A step in which one atom is taken and the rest escapes as a radical wasn't searched, and may be easier.", "Some of these results are doubtful; see the notes after them."], "reacting_bonds": {"mechanism_searched": "The molecule's F goes to Ga. Its other F is drawn towards P, but may end elsewhere.", "site_and_mechanism": "over two atoms that aren't bonded", "bonds_to_form": ["Ga49–F65"], "bonds_to_break": ["F65–F66"], "pairs_that_the_search_drew_together": ["P60–F66"]}, "outcome": "One saddle was found on the path. On its path the gas has already split at other atoms by the path's start, at -6.56 eV in r²SCAN+rVV10, and the way on to the named cation is uphill.", "values": [{"quantity": "barrier, for a later part of the step", "definition": "The energy of the saddle less that of the path's start.", "eV": {"r²SCAN+rVV10": 0.53, "HSE06-D3(BJ)": 0.6, "rev-vdW-DF2": 0.49, "RPBE": 0.59}, "agreement": "The slab's 3 methods with dispersion span 0.11 eV, or 21% of r²SCAN+rVV10's value.", "zero_point_term_to_add_eV": {"r²SCAN+rVV10": -0.01}}, {"quantity": "saddle's energy from the gas, for a later part of the step", "definition": "The energy of the saddle less that of the reactants apart. It's negative where the saddle lies below the gas's level.", "eV": {"r²SCAN+rVV10": -6.03, "HSE06-D3(BJ)": -5.84, "rev-vdW-DF2": -5.79, "RPBE": -5.26}, "agreement": "The slab's 3 methods with dispersion agree on the sign, and span 0.24 eV, or 4% of r²SCAN+rVV10's value. RPBE, without dispersion, has the same sign as r²SCAN+rVV10.", "zero_point_term_to_add_eV": {"r²SCAN+rVV10": 0.04}}, {"quantity": "reverse barrier, for a part of the step", "definition": "The energy of the saddle less that of the path's end.", "eV": {"r²SCAN+rVV10": 0.09, "HSE06-D3(BJ)": 0.08, "rev-vdW-DF2": 0.09, "RPBE": 0.15}, "agreement": "The slab's 3 methods with dispersion span 0.01 eV.", "zero_point_term_to_add_eV": {"r²SCAN+rVV10": -0.01}}, {"quantity": "reaction energy", "definition": "The energy of the path's end less that of the reactants apart. It's negative where the step releases energy. The product is the minimum in which this path ends, and may not be the lowest.", "eV": {"r²SCAN+rVV10": -6.12, "HSE06-D3(BJ)": -5.92, "rev-vdW-DF2": -5.88, "RPBE": -5.41}, "agreement": "The slab's 3 methods with dispersion agree on the sign, and span 0.24 eV, or 4% of r²SCAN+rVV10's value. RPBE, without dispersion, has the same sign as r²SCAN+rVV10.", "zero_point_term_to_add_eV": {"r²SCAN+rVV10": 0.05}}], "rate_constants": {"about": "log₁₀ of rates in s⁻¹ over one saddle at one site, by harmonic transition-state theory. Each takes its method's energies, and r²SCAN+rVV10's quantum vibrations of the atoms that the zero-point terms cover, with those under 50 cm⁻¹ raised to that. The spread is that of the methods with dispersion. It isn't the whole error, since tunnelling, other paths, anharmonic motion and the other atoms' entropy are left out. None is given where a barrier is too low for the theory, or from a molecule that the method binds by under 3kT. They haven't been checked against measurements, and aren't rates of growth or etching.", "tables": [{"of": "From the path's start over the saddle. The molecule can desorb instead, so this doesn't rank gases by how readily they react. That saddle is only a later part's, and an earlier one may lie higher.", "rates": [{"celsius": 25, "log10_per_second": {"r²SCAN+rVV10": 3.6, "HSE06-D3(BJ)": 2.6, "rev-vdW-DF2": 4.4, "RPBE": 2.7}, "spread_in_decades": 1.8}, {"celsius": 250, "log10_per_second": {"r²SCAN+rVV10": 7.5, "HSE06-D3(BJ)": 6.9, "rev-vdW-DF2": 7.9, "RPBE": 6.9}, "spread_in_decades": 1.0}, {"celsius": 600, "log10_per_second": {"r²SCAN+rVV10": 9.5, "HSE06-D3(BJ)": 9.1, "rev-vdW-DF2": 9.8, "RPBE": 9.2}, "spread_in_decades": 0.7}]}, {"of": "Backwards from the path's end over the saddle. That saddle is only a later part's, and an earlier one may lie higher.", "rates": [{"celsius": 25, "log10_per_second": {"r²SCAN+rVV10": 11.1, "HSE06-D3(BJ)": 11.3, "rev-vdW-DF2": 11.0, "RPBE": 10.0}, "spread_in_decades": 0.3}, {"celsius": 250, "log10_per_second": {"r²SCAN+rVV10": 11.7, "HSE06-D3(BJ)": 11.8, "rev-vdW-DF2": 11.7, "RPBE": 11.1}, "spread_in_decades": 0.1}, {"celsius": 600, "log10_per_second": {"r²SCAN+rVV10": 12.1, "HSE06-D3(BJ)": 12.1, "rev-vdW-DF2": 12.0, "RPBE": 11.7}, "spread_in_decades": 0.1}]}]}, "notes": ["A separate search over sites and conformers found no product of this equation alone that lies more than 0.05 eV below this path's."], "states": {"about": "All of these are r²SCAN+rVV10's, unless a key names another method. An atom's number is its place in the cell, and a bonded neighbour is any atom within about 1.3 times the sum of the covalent radii, which at a saddle can be a mere contact. Energies count from the surface before the step, with any arriving gas far away. An imaginary wavenumber is from DFT's curvature along a direction that the optimiser's model gave, so its size is roughly a lower limit. A slab's gap and edges are those of the whole thin slab at its k-points, surface states and underside included, so they aren't the material's own. Those points omit Γ, so they can overstate even the slab's gap, and serve only to compare states. Where a molecule has no bound empty level, its LUMO is a state of its box. The dipole is the whole cell's, and is positive where its positive end is on top. Bader's charges are from VASP's smooth valence density, in basins that critic2 found, and in tests lay up to 0.23 e from those of our DFT code (about 6% of Si's, and 10% of H's). ", "in_order": [{"state": "the surface before the step", "is": "a minimum", "bonded_neighbours_Å": {"Ga49": "F61 1.78, F63 1.80, P55 2.41, P59 2.41, P43 2.84", "P60": "Ga54 2.30, Ga50 2.30, Ga37 2.38"}, "bader_charges_e": {"Ga49": 1.55, "P60": -0.68}, "gap_eV": {"r²SCAN+rVV10": 1.88, "HSE06-D3(BJ)": 2.31}, "band_edges_from_the_vacuum_eV": {"r²SCAN+rVV10": {"highest_filled": -6.63, "lowest_empty": -4.75}, "HSE06-D3(BJ)": {"highest_filled": -6.9, "lowest_empty": -4.59}}, "dipole_e_Å": -0.53}, {"state": "the arriving gas", "is": "a molecule of F₂", "lengths_Å": {"F65–F66": 1.4}, "bonded_neighbours_Å": {"F65": "F66 1.40", "F66": "F65 1.40"}, "bader_charges_e": {"F65": 0.0, "F66": 0.0}, "homo_lumo_gap_eV": {"r²SCAN+rVV10": 4.66, "HSE06-D3(BJ)": 7.13}}, {"state": "the path's start", "is": "a minimum", "energy_eV": -6.56, "lengths_Å": {"Ga49–F65": 4.34, "F65–F66": 2.95, "P60–F66": 1.58}, "bonded_neighbours_Å": {"Ga49": "F61 1.77, F63 1.78, P59 2.38, P55 2.41", "P60": "F66 1.58, Ga50 2.36, Ga54 2.37, Ga37 2.42", "F65": "Ga53 1.79", "F66": "P60 1.58"}, "bader_charges_e": {"Ga49": 1.55, "P60": 0.28, "F65": -0.73, "F66": -0.78, "sum over the atoms from the gas": -1.52}, "gap_eV": {"r²SCAN+rVV10": 1.88, "HSE06-D3(BJ)": 2.33}, "dipole_e_Å": -0.74, "other_bonds_since_the_reactants": "Ga53–F65 formed"}, {"state": "the saddle", "is": "a saddle", "energy_eV": -6.03, "lengths_Å": {"Ga49–F65": 2.3, "F65–F66": 2.82, "P60–F66": 1.58}, "angles_deg": {"F66–F65–Ga49": 93}, "bonded_neighbours_Å": {"Ga49": "F63 1.76, F61 1.77, F65 2.30, P59 2.34, P55 2.97", "P60": "F66 1.58, Ga54 2.36, Ga50 2.36, Ga37 2.43", "F65": "Ga53 1.89, Ga49 2.30", "F66": "P60 1.58"}, "bader_charges_e": {"Ga49": 1.68, "P60": 0.28, "F65": -0.75, "F66": -0.79, "sum over the atoms from the gas": -1.54}, "gap_eV": {"r²SCAN+rVV10": 1.84, "HSE06-D3(BJ)": 2.3}, "dipole_e_Å": -0.61, "other_bonds_since_the_reactants": "Ga53–F65 formed, and Ga49–P55 parted"}, {"state": "the path's end", "is": "a minimum", "energy_eV": -6.12, "lengths_Å": {"Ga49–F65": 1.96, "F65–F66": 2.85, "P60–F66": 1.59}, "bonded_neighbours_Å": {"Ga49": "F63 1.75, F61 1.76, F65 1.96, P59 2.35", "P60": "F66 1.59, Ga54 2.36, Ga50 2.36, Ga37 2.43", "F65": "Ga49 1.96, Ga53 1.98", "F66": "P60 1.59"}, "bader_charges_e": {"Ga49": 1.78, "P60": 0.27, "F65": -0.75, "F66": -0.79, "sum over the atoms from the gas": -1.54}, "gap_eV": {"r²SCAN+rVV10": 1.82, "HSE06-D3(BJ)": 2.28}, "dipole_e_Å": -0.55, "other_bonds_since_the_reactants": "Ga53–F65 formed, and P43–Ga49 and Ga49–P55 parted"}]}, "structures": {"about": "Positions in Å of the reacting groups and the atoms that hold them, with the vacuum along +z. The minima and saddles are r²SCAN+rVV10's. The slab is periodic in its plane, so two bonded atoms may be printed a cell apart.", "the path's start": "Ga37 2.00 -2.57 11.93; Ga49 3.84 0.55 14.87; Ga50 4.03 -5.15 13.51; Ga53 -0.14 0.03 13.86; Ga54 -0.18 -5.17 13.49; P55 5.85 1.44 13.89; P59 1.83 1.39 13.93; P60 1.92 -4.13 13.79; F61 3.97 -1.17 15.25; F63 3.91 1.55 16.34; F65 -0.13 -1.18 15.17; F66 1.92 -3.29 15.13", "the saddle": "Ga37 2.00 -2.57 11.95; Ga49 3.11 0.06 14.95; Ga50 4.04 -5.13 13.51; Ga53 -0.07 0.15 13.80; Ga54 -0.18 -5.20 13.44; P55 5.62 1.31 14.00; P59 1.80 1.59 13.74; P60 1.91 -4.16 13.78; F61 3.75 -1.58 15.04; F63 3.33 0.88 16.49; F65 0.96 -0.74 15.11; F66 1.80 -3.43 15.18", "the path's end": "Ga37 2.02 -2.57 11.94; Ga49 2.50 -0.04 15.40; Ga50 4.04 -5.14 13.50; Ga53 -0.15 0.20 13.70; Ga54 -0.19 -5.21 13.44; P55 5.68 1.44 14.04; P59 1.77 1.57 13.85; P60 1.91 -4.17 13.77; F61 3.59 -1.41 15.21; F63 2.53 0.70 16.99; F65 0.70 -0.79 15.19; F66 1.81 -3.42 15.16"}, "notes_on_the_results": {"doubts": ["At the path's start F65–F66 parted already. No saddle was located for that, and one may lie higher.", "One of the potential's lowest adsorbed complexes reacted as DFT relaxed it, by this step or another, so there may be a way with no barrier.", "On this path Ga49 moves by 1.6 Å and parts from P55 and P43, so the values include pulling it from its site. The molecule may split more easily in another way."]}, "run_times": ["search for the lowest product with the learned potential PET-MAD and D3(BJ), 4 runs (62 to 66 atoms): 84 to 158 s each on 16 vCPUs (AMD EPYC, Intel Xeon).", "r²SCAN+rVV10 relaxation in VASP, with the learned potential PET-MAD choosing the steps (60 atoms): 1,284 s on 16 vCPUs (AMD EPYC).", "r²SCAN+rVV10 single point in VASP, after a rough start in RPBE, 12 runs (60 to 66 atoms): 398 to 1,162 s each on 32 vCPUs (AMD EPYC, Intel Xeon).", "r²SCAN+rVV10 relaxation of a molecule in VASP, with the learned potential PET-MAD choosing the steps (2 atoms): 123 s on 8 vCPUs (AMD EPYC).", "r²SCAN+rVV10 single point of a molecule in VASP, after a rough start in RPBE (2 atoms): 95 s on 8 vCPUs (AMD EPYC).", "r²SCAN+rVV10 relaxation in VASP, with the learned potential PET-MAD choosing the steps, 8 runs (62 to 66 atoms): 540 to 3,644 s each on 32 vCPUs (AMD EPYC, Intel Xeon).", "relaxations with the learned potential PET-MAD and D3(BJ) (64 atoms): 116 s on 8 vCPUs (AMD EPYC).", "search for the step's paths with the learned potential PET-MAD and D3(BJ) (66 atoms): 2,114 s on 16 vCPUs (AMD EPYC).", "starts for a second search with the learned potential PET-MAD and D3(BJ) (66 atoms): 230 s on 8 vCPUs (AMD EPYC).", "searches for saddles and their ends with a learned potential, and not DFT (66 atoms): 23 s on one shared H100.", "r²SCAN+rVV10 search for saddles and their ends in VASP, with the learned potential PET-MAD choosing the steps, 3 runs (66 atoms): 6,290 to 38,668 s each on 32 vCPUs (AMD EPYC).", "rev-vdW-DF2 single point of a molecule in VASP, after a rough start in RPBE (2 atoms): 82 s on 8 vCPUs (AMD EPYC).", "RPBE single point of a molecule in VASP, after a rough start in RPBE (2 atoms): 48 s on 8 vCPUs (AMD EPYC).", "HSE06-D3(BJ) single point of a molecule in VASP, after a rough start in RPBE (2 atoms): 30 s on 8 vCPUs (AMD EPYC).", "rev-vdW-DF2 single point in VASP, after a rough start in RPBE, 4 runs (64 to 66 atoms): 265 to 375 s each on 32 vCPUs (AMD EPYC, Intel Xeon).", "RPBE single point in VASP, after a rough start in RPBE, 4 runs (64 to 66 atoms): 206 to 252 s each on 32 vCPUs (AMD EPYC, Intel Xeon).", "HSE06-D3(BJ) single point in VASP, after a rough start in RPBE, 4 runs (64 to 66 atoms): 1,576 to 2,474 s each on 32 vCPUs (AMD EPYC, Intel Xeon).", "r²SCAN+rVV10 force constants by finite differences in VASP, 4 runs (64 to 66 atoms): 8,858 to 10,907 s each on 32 vCPUs (AMD EPYC, Intel Xeon).", "r²SCAN+rVV10 force constants by finite differences in VASP (2 atoms): 323 s on 8 vCPUs (AMD EPYC)."]}